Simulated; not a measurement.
{"formula": "ScZr3Sb2", "space_group": "I4mm", "property": "orbital make-up of the electronic states", "method": {"name": "r²SCAN, with Löwdin's projections of the states", "program": "our DFT code", "known_error": "In our tests on 61 crystals, our DFT code and VASP agreed within 0.05 eV on a centre and 1 point on a share nine times in ten, but another choice of orbitals often changes a share by 10 to 60% of itself, and typically moves a centre by 0.1 eV, or by 0.3 for an early metal's d and 0.7 for a metal's p."}, "notes": ["Our DFT code projects the states on free atoms' orbitals, made orthogonal by Löwdin's method, and our own script averages over energy, so counts and shares are approximate.", "A shell's centre is the mean energy of the middle 80% of its filled states, over all its element's atoms, and its marks are the means around their 10% and 90% points. Its count includes its share of the bonds, so a formally empty shell has one too.", "Energies are from the Fermi level, and states are counted down to −17 eV. A shell may have gaps between its marks, so its centre is a mean and needn't be a level. Weight in a distant band can pull a mark far out, and the centre too.", "Densities of states are of both spins, and are converged to about 5%, except beside narrow peaks and in dips. Those at the Fermi level are averaged over about 0.1 eV, so beside a steep edge they take in its tail.", "The rest of the states lies in shells that aren't named, such as most elements' outer s, or in no orbital, as between the atoms. Most metals' empty p shells aren't projected on, so their neighbours' counts and shares take in part of that weight.", "The d shell of Sc is wide enough to take in part of the neighbours' states, so its weight in the filled states and at the Fermi level can be too high.", "These states are calculated without spin–orbit coupling, which would split Sb 5p."], "structure": {"cell": {"a": 4.142, "c": 15.957}, "sites": [["Sc", "2a", 0, 0, 0], ["Zr", "2a", 0, 0, 0.3524], ["Zr", "4b", 0, 0.5, 0.1776], ["Sb", "2a", 0, 0, 0.5373], ["Sb", "2a", 0, 0, 0.8166]], "relaxed_in": "r²SCAN", "starting_structure": "a calculated one, made by putting other elements into a structure from the Materials Project or the Crystallography Open Database and relaxing it with the learned potential PET-OMat"}, "values": {"filled_shells": {"Sc 3d": {"electrons_per_atom": 1.9, "centre_eV": -1.66, "lower_mark_eV": -5.3, "upper_mark_eV": -0.2}, "Zr 4d": {"electrons_per_atom": 3.2, "centre_eV": -1.66, "lower_mark_eV": -4.9, "upper_mark_eV": -0.3}, "Sb 5s": {"electrons_per_atom": 1.5, "centre_eV": -10.18, "lower_mark_eV": -10.7, "upper_mark_eV": -8.8}, "Sb 5p": {"electrons_per_atom": 3.7, "centre_eV": -3.52, "lower_mark_eV": -4.9, "upper_mark_eV": -2.1}}, "states_at_the_fermi_level_per_eV_per_atom": 0.92, "mean_states_per_eV_per_atom_in_ranges_from_the_fermi_level": {"−1.5 to 0 eV": 0.85, "−0.3 to 0 eV": 0.84, "0 to 0.3 eV": 0.65, "0 to 1.5 eV": 0.64}, "shares_at_the_fermi_level_percent": {"Zr 4d": 66, "Sc 3d": 14, "Sb 5p": 4, "the rest": 15}, "states_at_the_fermi_level_per_eV_per_atom_of_its_element": {"Sc 3d": 0.77, "Zr 4d": 1.22, "Sb 5s": 0.012, "Sb 5p": 0.1}}, "ground_state": {"method": "r²SCAN", "program": "our DFT code", "energy_above_hull_meV_per_atom": 3, "magnetic_order": "none"}, "notes_on_the_results": {"notes": ["Within 1.5 eV of the Fermi level the density of states, per eV and atom and averaged over about 0.1 eV, is highest (1.21) at −0.55 eV. It stays above half of that from −1.23 to +0.18 eV. Within 1.5 eV of the Fermi level it is lowest (0.43) at +0.40 eV."]}, "run_times": {"this_property": ["Our DFT code, r²SCAN single point with density of states (6 atoms, 9×9×9 k-mesh, 16×16×16 k-mesh for the density of states): 24 s on 16 vCPUs (AMD EPYC)."]}}